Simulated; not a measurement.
{"series": "Ions by the loss of SH from the thiols RSH, in the gas", "what_changes": "the group R", "about": "These values are gathered from the members' own records, and the series may have further members that aren't given here. A pair of members is compared in the methods that have both. The methods disagree on it if two put it in opposite orders, each by more than any stated margin, and it's otherwise too close to tell if one is within that margin. Signs are counted likewise. A percentage is null where the mean size is within the margin. Agreement between methods doesn't show that they're right.", "quantities": [{"quantity": "the threshold at 0 K of dissociative attachment, with the electron on what is lost, in eV"}, {"quantity": "the threshold at 0 K of dissociative ionisation, in eV", "methods_and_checks": ["A threshold is the least energy that an electron has to bring for the parts at rest, with no barrier or resonance calculated, and a negative one means that the step gives out energy. Single points in PySCF, in a triple-zeta basis with diffuse functions (quadruple zeta for CCSD(T)), on ωB97X-D3(BJ) structures, with a shared spin–orbit shift and, unless the value is vertical, zero-point energy. A member may never have been made. Each ion has the lowest form that any start reached. Other isomers weren't searched for, and may lie lower. The check that follows covers only the members that are marked as within it. On 16 measured thresholds of dissociative ionisation (of halomethanes, three hydrides and three carbonyls), ωB97M-V is off by a mean of 0.25 eV (2.1%), which passes the limit of 3% that was set beforehand, as do its trends."], "members": [{"member": "e⁻ + MeSH → CH3⁺ + SH + 2 e⁻", "ωB97M-V": 12.9, "PBE0-D3(BJ)": 13.1, "r²SCAN-D4": 13.07, "B2GP-PLYP-D3(BJ)": 12.8, "CCSD(T)": 12.9}, {"member": "e⁻ + EtSH → C2H5⁺ + SH + 2 e⁻", "ωB97M-V": 11.13, "PBE0-D3(BJ)": 11.22, "r²SCAN-D4": 11.17, "B2GP-PLYP-D3(BJ)": 11.11, "CCSD(T)": 11.19}, {"member": "e⁻ + nPrSH → nPr⁺ (rearranged) + SH + 2 e⁻", "note": "nPr⁺ has 1 stretched or broken C–H bond (1.97 Å) and 1 new C–H contact at a bonding distance (1.12 Å). So this value isn't comparable with an intact ion's.", "ωB97M-V": 10.24, "PBE0-D3(BJ)": 10.28, "r²SCAN-D4": 10.15, "B2GP-PLYP-D3(BJ)": 10.23, "CCSD(T)": 10.4}, {"member": "e⁻ + nBuSH → nBu⁺ (rearranged) + SH + 2 e⁻", "note": "nBu⁺ has 1 stretched or broken C–H bond (2.02 Å) and 1 new C–H contact at a bonding distance (1.11 Å). So this value isn't comparable with an intact ion's.", "ωB97M-V": 10.1, "PBE0-D3(BJ)": 10.12, "r²SCAN-D4": 10.0, "B2GP-PLYP-D3(BJ)": 10.09, "CCSD(T)": 10.26}, {"member": "e⁻ + tBuSH → tBu⁺ + SH + 2 e⁻", "ωB97M-V": 9.66, "PBE0-D3(BJ)": 9.64, "r²SCAN-D4": 9.52, "B2GP-PLYP-D3(BJ)": 9.67, "CCSD(T)": 9.88}, {"member": "e⁻ + nOctSH → CH3CH2CH2CH2CH2CH2CH2CH2⁺ (rearranged) + SH + 2 e⁻", "note": "CH3CH2CH2CH2CH2CH2CH2CH2⁺ has 1 stretched or broken C–H bond (2.06 Å) and 1 new C–H contact at a bonding distance (1.11 Å). So this value isn't comparable with an intact ion's.", "ωB97M-V": 9.89, "PBE0-D3(BJ)": 9.87, "r²SCAN-D4": 9.75, "B2GP-PLYP-D3(BJ)": 9.86, "CCSD(T)": 10.0}, {"member": "e⁻ + HSCH2CH2SH → CH2CH2SH⁺ (rearranged) + SH + 2 e⁻", "note": "CH2CH2SH⁺ has 1 stretched or broken C–H bond (2.09 Å) and 1 new C–H contact at a bonding distance (1.10 Å). So this value isn't comparable with an intact ion's.", "ωB97M-V": 9.69, "PBE0-D3(BJ)": 9.72, "r²SCAN-D4": 9.57, "B2GP-PLYP-D3(BJ)": 9.6, "CCSD(T)": 9.73}, {"member": "e⁻ + PhSH → Ph⁺ + SH + 2 e⁻", "ωB97M-V": 11.82, "PBE0-D3(BJ)": 11.93, "r²SCAN-D4": 11.77, "B2GP-PLYP-D3(BJ)": 11.87, "CCSD(T)": 11.94}], "agreement": {"margin": 0.05, "all methods": {"on_each_member's_sign": {"agree": 8, "disagree": 0}, "on_each_pair's_order": {"agree": 27}}, "PBE0-D3(BJ) against ωB97M-V": {"on_each_member's_sign": {"agree": 8, "disagree": 0}, "on_each_pair's_order": {"agree": 27, "disagree": 0}, "mean_difference": 0.0562, "mean_absolute_difference_as_percent_of_the_mean_size": 0.6, "mean_absolute_difference_in_changes_between_members_as_percent_of_their_mean_size": 6.5}, "r²SCAN-D4 against ωB97M-V": {"on_each_member's_sign": {"agree": 8, "disagree": 0}, "on_each_pair's_order": {"agree": 27, "disagree": 0}, "mean_difference": -0.0538, "mean_absolute_difference_in_changes_between_members_as_percent_of_their_mean_size": 8.8}, "B2GP-PLYP-D3(BJ) against ωB97M-V": {"on_each_member's_sign": {"agree": 8, "disagree": 0}, "on_each_pair's_order": {"agree": 27, "disagree": 0}, "mean_difference": -0.025, "mean_absolute_difference_as_percent_of_the_mean_size": 0.4, "mean_absolute_difference_in_changes_between_members_as_percent_of_their_mean_size": 4.4}, "CCSD(T) against ωB97M-V": {"on_each_member's_sign": {"agree": 8, "disagree": 0}, "on_each_pair's_order": {"agree": 27, "disagree": 0}, "mean_difference": 0.109, "mean_absolute_difference_in_changes_between_members_as_percent_of_their_mean_size": 6.6}}}, {"quantity": "the threshold at 0 K of dissociative attachment, with the electron on what remains, in eV"}]}